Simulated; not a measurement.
{"reaction": "Ni(tfac)2 → Ni(tfac) + tfac", "what": "Loss of tfac from bis(trifluoroacetylacetonato)nickel as a radical, in the gas", "ligands": {"tfac": "trifluoroacetylacetonato"}, "about": "Each species is calculated as one uncharged molecule in vacuum, in its lowest form found, whatever its form in a real solid, liquid or vapour. Molecules are chosen to fill series, and some have never been made.", "series": ["Loss of tfac from M(tfac)2 as a radical, in the gas", "Loss of X from NiX2 as a radical, in the gas"], "method": {"program": "The DFT code, in Gaussian basis sets, with all electrons and scalar relativity (X2C).", "structures": "Shapes, conformers and spins were searched with the learned potential OrbMol-v2. The lowest few of each spin were then relaxed in PBE0-D3(BJ), which also gave the harmonic vibrations. That used x2c-TZVPPall on C and H, and the energies' basis on other atoms.", "energies": "Single points on those structures, each with a search for lower electronic states, in x2c-TZVPPall (quadruple zeta from K on) with added diffuse functions, and with no counterpoise correction. Open shells are unrestricted, and so is a singlet where that lowers it. Each species has the spin that is lowest in ωB97M-V, which is the main method. ωB97M(2) is a double hybrid. Its second-order term can fail badly for a partly filled d shell, above all in the first row.", "CCSD(T)": "On restricted Hartree–Fock orbitals, in x2c-TZVPPall, plus MP2's change on going to x2c-QZVPPall with added diffuse functions. Hf to Hg instead have cc-pwCVTZ-PP and cc-pwCVQZ-PP, with core potentials. The valence is correlated, with any shells just under it, and the rest is frozen. It isn't extrapolated to a complete basis.", "thermal_terms": "An ideal gas at 1 bar, of rigid rotors with PBE0-D3(BJ)'s unscaled harmonic vibrations. The entropy of modes under about 100 cm⁻¹ is damped by Grimme's formula. Only one conformer counts, so entropies and free energies of floppy molecules are rough. All the methods share these terms, and the spin–orbit shift.", "charges_and_bond_orders": "Intrinsic charges and spin populations come from the DFT code's own form of intrinsic atomic orbitals, and bond orders are Wiberg–Mayer indices in similar orbitals.", "spin_orbit_coupling": "Only degenerate radicals' first-order lowering is counted, from their PBE0 orbitals, or for a free atom from the DFT code's built-in PBE atom."}, "check_against_measurements": "This reaction counts as unchecked, as the check had too few cases like it. On 30 measured transition metals' bond enthalpies (nearly all to F, Cl or methyl, and none of them to Zr or Hf), ωB97M-V is off by a mean of 18 kJ/mol (4.8%), and passes the marks that were set beforehand.", "check_of_the_search": "Of 139 random reactions that were searched again, with 2.5 times the effort and other random starts, 0 of 263 species and 2 of 32 saddles came out over 4 kJ/mol lower. The largest fall in a barrier was 41 kJ/mol (13%). The reaction enthalpies moved by a mean of 0.1 kJ/mol (0.04%). That leaves out 1 whose repeat hadn't ended.", "doubts": ["Some of these results are doubtful; see the notes after them."], "products_less_reactants": {"enthalpy_at_298_K_kJ_per_mol": {"ωB97M-V": 365.6, "PBE0-D3(BJ)": 363.8, "r²SCAN-D4": 399.5, "ωB97M(2)": 375.1, "CCSD(T)": 383.9}, "agreement": "The 5 values agree on its sign. They span 36 kJ/mol, or 10% of ωB97M-V's.", "its_parts_kJ_per_mol": {"ωB97M-V electronic energy": 378.6, "spin–orbit shift": 0.0, "PBE0-D3(BJ) zero-point energy": -14.7, "heating to 298 K": 1.7}, "PBE0-D3(BJ)_entropy_at_298_K_J_per_mol_K": 234, "ωB97M-V_Gibbs_energy_at_1_bar_kJ_per_mol": {"298 K": 296, "500 K": 246, "700 K": 196}, "D3(BJ)_dispersion's_part_of_PBE0's_value_kJ_per_mol": 12.2}, "the_broken_bond_in_PBE0-D3(BJ)": {"ligand": "tfac", "binds": "by 2 of its 2 possible donor atoms", "distances_Å": {"Ni–O": [1.859, 1.86]}, "sum_of_those_bonds'_orders": 0.73, "ligand's_intrinsic_charge_e": -0.56, "ligand's_Bader_charge_e": -0.6, "electronic_energy_to_part_the_unrelaxed_fragments_kJ_per_mol": 448, "their_relaxation_afterwards_kJ_per_mol": {"the rest": -16, "the ligand": -55}}, "repeat_with_ωB97M-V's_structures": {"reaction": {"enthalpy_at_298_K_kJ_per_mol": {"ωB97M-V": 365.3, "PBE0-D3(BJ)": 364.8, "r²SCAN-D4": 403.6, "ωB97M(2)": 378.7}, "change_from_the_first_kJ_per_mol": {"ωB97M-V electronic energy": -0.7, "zero-point energy": 0.5}}}, "ceilings_on_the_rate": {"method": "A rough ceiling, as no path was searched: the equilibrium constant, times the rate at which the two products would rejoin if every collision of hard spheres 5 Å across did so, and at most kT/h. A barrier to rejoining, a change of spin or the need to line up makes the real rate lower, perhaps by powers of ten. It's the forward rate alone, in the high-pressure limit, so a small molecule at a reactor's pressure can be far slower, and a surface far faster. The rates aren't checked against measurements, and an error of 10 kJ/mol changes one 8-fold at 300 °C. The methods share their entropies, whose error can be tenfold too, and isn't in the spread.", "200 °C": {"log10_of_the_rate_per_s": {"ωB97M-V": -18.3, "PBE0-D3(BJ)": -18.1, "r²SCAN-D4": -22.0, "ωB97M(2)": -19.3, "CCSD(T)": -20.3}, "spread_across_methods_in_powers_of_ten": 3.9, "in_ωB97M-V": {"set_by": "the products' parting", "ΔH_kJ_per_mol": 365, "log10_of_the_prefactor_of_exp(−ΔH/RT)_per_s": 22.0}}, "300 °C": {"log10_of_the_rate_per_s": {"ωB97M-V": -11.2, "PBE0-D3(BJ)": -11.0, "r²SCAN-D4": -14.3, "ωB97M(2)": -12.1, "CCSD(T)": -12.9}, "spread_across_methods_in_powers_of_ten": 3.3, "in_ωB97M-V": {"set_by": "the products' parting", "ΔH_kJ_per_mol": 364, "log10_of_the_prefactor_of_exp(−ΔH/RT)_per_s": 21.9}}, "400 °C": {"log10_of_the_rate_per_s": {"ωB97M-V": -6.2, "PBE0-D3(BJ)": -6.1, "r²SCAN-D4": -8.9, "ωB97M(2)": -7.0, "CCSD(T)": -7.7}, "spread_across_methods_in_powers_of_ten": 2.8, "in_ωB97M-V": {"set_by": "the products' parting", "ΔH_kJ_per_mol": 363, "log10_of_the_prefactor_of_exp(−ΔH/RT)_per_s": 21.9}}}, "species": [{"species": "Ni(tfac)2", "name": "bis(trifluoroacetylacetonato)nickel", "formula": "C10H8F6NiO4", "spin": "singlet", "⟨S²⟩_in_ωB97M-V": 0.235, "spins_tried": ["singlet", "triplet"], "electronic_energies_of_other_low_spins_over_this_one_kJ_per_mol": {"triplet": {"ωB97M-V": 1.7, "PBE0-D3(BJ)": -0.9, "r²SCAN-D4": 19.6, "ωB97M(2)": 40.4}}, "starts_relaxed": {"by the learned potential": 66, "by DFT, until clearly higher": 7}, "in_PBE0-D3(BJ)": {"bonds_to_the_centre": [{"ligand": "tfac", "count": 2, "binds": "by 2 of its 2 possible donor atoms", "distances_Å": {"Ni–O": [1.859, 1.86]}, "sum_of_those_bonds'_orders": 0.73, "ligand's_intrinsic_charge_e": -0.56}], "angles_degrees": {"O–Ni–O": [86, 94, 180]}, "centre's_charge_e": {"intrinsic": 1.12, "Bader": 1.2}, "centre's_intrinsic_spin_population": 0.0, "dipole_moment_D": 0.03, "highest_filled_level_eV": -7.08, "orbital_gap_eV": 5.0, "zero_point_energy_kJ_per_mol": 478.2, "entropy_at_298_K_J_per_mol_K": 623, "strongest_harmonic_infrared_bands_[cm⁻¹,km/mol]": [[1199, 502], [1222, 376], [1350, 599], [1587, 423], [1670, 1019]], "atoms_Å": "Ni 0.000 0.000 0.000; F 4.321 -2.824 -0.144; C 3.756 -1.705 0.316; F 4.473 -0.674 -0.134; F 3.848 -1.721 1.646; C 2.293 -1.566 -0.117; O 1.759 -0.511 0.320; C 1.722 -2.547 -0.900; C 0.384 -2.454 -1.317; C -0.211 -3.531 -2.165; O -0.388 -1.501 -1.026; H 2.312 -3.399 -1.196; H -1.079 -3.949 -1.651; H 0.500 -4.324 -2.384; H -0.571 -3.093 -3.097; F -4.317 2.831 0.132; C -3.752 1.711 -0.328; F -3.837 1.730 -1.658; F -4.473 0.682 0.117; C -2.291 1.569 0.111; O -1.758 0.512 -0.322; C -1.720 2.551 0.894; C -0.384 2.454 1.317; C 0.206 3.524 2.177; O 0.387 1.500 1.027; H -2.309 3.405 1.187; H 1.137 3.873 1.728; H 0.459 3.096 3.149; H -0.474 4.361 2.318"}}, {"species": "Ni(tfac)", "name": "(trifluoroacetylacetonato)nickel", "formula": "C5H4F3NiO2", "spin": "doublet", "⟨S²⟩_in_ωB97M-V": 0.766, "spins_tried": ["doublet", "quartet"], "starts_relaxed": {"by the learned potential": 30, "by DFT, until clearly higher": 3}, "in_PBE0-D3(BJ)": {"bonds_to_the_centre": [{"ligand": "tfac", "count": 1, "binds": "by 2 of its 2 possible donor atoms", "distances_Å": {"Ni–O": [1.845, 1.849]}, "sum_of_those_bonds'_orders": 0.73, "ligand's_intrinsic_charge_e": -0.7}], "angles_degrees": {"O–Ni–O": [108]}, "centre's_charge_e": {"intrinsic": 0.7, "Bader": 0.73}, "centre's_intrinsic_spin_population": 0.92, "dipole_moment_D": 3.17, "highest_filled_level_eV": -5.96, "orbital_gap_eV": 4.1, "zero_point_energy_kJ_per_mol": 236.8, "entropy_at_298_K_J_per_mol_K": 440, "strongest_harmonic_infrared_bands_[cm⁻¹,km/mol]": [[1189, 258], [1217, 198], [1332, 375], [1512, 215], [1633, 302]], "atoms_Å": "Ni 0.000 0.000 0.000; F -0.761 -4.823 -1.189; C -1.235 -3.833 -0.427; F -2.515 -3.647 -0.758; F -1.199 -4.250 0.842; C -0.450 -2.524 -0.579; O -0.915 -1.600 0.150; C 0.628 -2.497 -1.454; C 1.468 -1.397 -1.731; C 2.582 -1.569 -2.716; O 1.367 -0.244 -1.215; H 0.846 -3.414 -1.978; H 3.528 -1.316 -2.235; H 2.443 -0.867 -3.540; H 2.636 -2.581 -3.111"}}, {"species": "tfac", "name": "the neutral radical of the trifluoroacetylacetonato ligand", "formula": "C5H4F3O2", "smiles": "CC(=O)C=C([O])C(F)(F)F", "spin": "doublet", "⟨S²⟩_in_ωB97M-V": 0.773}], "notes_on_the_results": {"doubts": ["In ωB97M-V, Ni(tfac)2 is a mixture of spins (⟨S²⟩ is 0.24, against 0.00 for a pure singlet), and its energy isn't corrected for that.", "In ωB97M-V the triplet of Ni(tfac)2 is only 2 kJ/mol higher, which is too little to be sure of its spin."]}, "run_times": ["search over shapes, conformers and spins, with the learned potential OrbMol-v2, 3 runs (14 to 29 atoms): 50 to 590 s each on 4 vCPUs (AMD EPYC, Intel Xeon).", "PBE0-D3(BJ) relaxations and vibrations, in the DFT code (29 atoms): 6,502 s on 16 vCPUs (AMD EPYC).", "single points in four functionals, with PBE0's charges and bond orders, in the DFT code, 3 runs (29 atoms): 569 to 1,025 s each on 16 vCPUs (AMD EPYC).", "PBE0-D3(BJ) relaxations and vibrations, in the DFT code, 2 runs (14 to 15 atoms): 89 to 905 s each on 8 vCPUs (AMD EPYC).", "single points in four functionals, with PBE0's charges and bond orders, in the DFT code, 4 runs (14 to 15 atoms): 87 to 571 s each on 8 vCPUs (AMD EPYC, Intel Xeon).", "CCSD(T) in a triple-zeta basis, and MP2 in a quadruple-zeta one, in the DFT code, 2 runs (15 to 29 atoms): 104 to 260 s each on one H200.", "CCSD(T) in a triple-zeta basis, and MP2 in a quadruple-zeta one, in the DFT code, in which at least one calculation stopped for want of memory (14 atoms): 217 s on 16 vCPUs (AMD EPYC).", "CCSD(T) in a triple-zeta basis, and MP2 in a quadruple-zeta one, in the DFT code (14 atoms): 1,114 s on 32 vCPUs (AMD EPYC).", "PBE0-D3(BJ) single points of the two unrelaxed fragments, in the DFT code (15 atoms): 36 s on 8 vCPUs (AMD EPYC).", "ωB97M-V relaxation and vibrations, in the DFT code (29 atoms): 1,452 s on 32 vCPUs (Intel Xeon).", "ωB97M-V relaxation and vibrations, in the DFT code (15 atoms): 416 s on 16 vCPUs (AMD EPYC).", "ωB97M-V relaxation and vibrations, in the DFT code (14 atoms): 183 s on 8 vCPUs (AMD EPYC)."]}